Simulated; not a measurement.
{"formula": "Bi4SnTe7", "space_group": "P-3m1", "property": "Raman spectrum", "method": {"name": "harmonic modes at Γ, from force constants by displacements in r²SCAN+rVV10, and Born charges and Raman tensors by perturbation theory in r²SCAN, with Placzek's formula for a powder's areas at 532 nm and 300 K, off resonance", "program": "The DFT code, with our own scripts for the modes, their symmetries and their areas", "known_error": "In our tests on 40 insulators, half of 110 measured Raman lines were met within 1.4%, and nine in ten within 7%."}, "notes": ["Strongest means of largest area. Widths aren't calculated, and a narrow line may stand taller.", "Only a few kinds of bond are examined in naming a mode's motion, so it may also stretch others.", "The vibrations are calculated without spin–orbit coupling, which can shift them with such heavy atoms.", "The remaining notes are on the crystal's structure and ground state.", "Without spin–orbit coupling, the gap in r²SCAN+rVV10 of a compound of Pb, Bi or Po can be far wider than the real one, as it is in PbTe and Bi₂Te₃.", "With spin–orbit coupling a gap in r²SCAN+rVV10 is usually too narrow, so it needn't be nearer the real one than the gap without."], "caution": "Some of these results are doubtful; see the notes after them.", "values": {"lines_allowed_by_symmetry": 10, "strongest_line_cm-1": null, "strongest_line_percent_of_area": null, "strongest_line_efficiency_1e-9_per_cm_per_sr": null, "total_efficiency_1e-9_per_cm_per_sr": null, "lines": [{"frequency_cm-1": 27, "symmetry": "Eg", "area_percent_of_strongest": null, "kinetic_energy_and_motion": "Bi 69%, Te 31%"}, {"frequency_cm-1": 38, "symmetry": "Eg", "area_percent_of_strongest": null, "kinetic_energy_and_motion": "Bi 72%, Te 28%"}, {"frequency_cm-1": 41, "symmetry": "A1g", "area_percent_of_strongest": null, "kinetic_energy_and_motion": "Bi 54%, Te 46%"}, {"frequency_cm-1": 59, "symmetry": "A1g", "area_percent_of_strongest": null, "kinetic_energy_and_motion": "Bi 54%, Te 46%"}, {"frequency_cm-1": 93, "symmetry": "Eg", "area_percent_of_strongest": null, "kinetic_energy_and_motion": "Te 81%, Bi 19%; stretches Bi–Te"}, {"frequency_cm-1": 103, "symmetry": "Eg", "area_percent_of_strongest": null, "kinetic_energy_and_motion": "Te 87%"}, {"frequency_cm-1": 108, "symmetry": "Eg", "area_percent_of_strongest": null, "kinetic_energy_and_motion": "Te 74%, Bi 26%; stretches Bi–Te"}, {"frequency_cm-1": 113, "symmetry": "A1g", "area_percent_of_strongest": null, "kinetic_energy_and_motion": "Te 100%"}, {"frequency_cm-1": 144, "symmetry": "A1g", "area_percent_of_strongest": null, "kinetic_energy_and_motion": "Te 54%, Bi 46%; stretches Bi–Te"}, {"frequency_cm-1": 145, "symmetry": "A1g", "area_percent_of_strongest": null, "kinetic_energy_and_motion": "Te 53%, Bi 47%; stretches Bi–Te"}], "optical_modes_by_where_symmetry_allows_them": {"Raman": "5A1g + 5Eg", "infrared": "6A2u + 6Eu"}, "mean_electronic_permittivity": 27.31}, "structure": {"cell": {"a": 4.407, "c": 24.574}, "sites": [["Bi", "2d", "1/3", "2/3", 0.159], ["Bi", "2d", "1/3", "2/3", 0.4172], ["Sn", "1a", 0, 0, 0], ["Te", "1b", 0, 0, 0.5], ["Te", "2c", 0, 0, 0.2281], ["Te", "2d", "1/3", "2/3", 0.6523], ["Te", "2d", "1/3", "2/3", 0.9246]], "relaxed_in": "r²SCAN+rVV10", "starting_structure": "a calculated one from the Materials Project"}, "ground_state": {"method": "r²SCAN+rVV10", "program": "dft", "energy_above_hull_meV_per_atom": 1, "magnetic_order": "none"}, "notes_on_the_results": {"notes": ["In r²SCAN+rVV10 the least direct gap is only 0.66 eV, under our limit of 0.7 eV, below which a response of third order depends strongly on the gap, and may not be converged. So the lines' areas are unsettled, and nothing that rests on them counts as a value.", "Its lines under 50 cm⁻¹ aren't counted among the strongest, in the shares or in the efficiencies. They lie close to the laser's own line, and their areas go nearly as the inverse square of an unsure frequency. As calculated, and in percent of the strongest line above 50 cm⁻¹, those areas are 5 at 27, 2 at 38 and 21 at 41 cm⁻¹.", "By the unsettled areas, the line of largest area above 50 cm⁻¹, at 108 cm⁻¹ and of symmetry Eg, has an efficiency of 613116 × 10⁻⁹ per cm and steradian, and 44% of the area of all the lines above 50 cm⁻¹. Together, they have 1399426 × 10⁻⁹ per cm and steradian.", "For the three strongest lines above 50 cm⁻¹ by the unsettled areas, the sites with at least 15% of the kinetic energy are: Te3 (61%) and Bi2 (24%) in the Eg line at 108 cm⁻¹; Bi2 (52%) and Te3 (44%) in the A1g line at 59 cm⁻¹; Te4 (82%) and Te2 (18%) in the A1g line at 113 cm⁻¹. An element's sites are numbered in the structure's order.", "With a least direct gap of only 0.66 eV in r²SCAN+rVV10, the Raman strengths are rough, and in our test a gap of 1.2 eV gave ZnO the wrong strongest line. They grow fast as a gap narrows, so any error in the gap shows in them, and a laser of 2.33 eV that is near the real gap, or above it, gives other strengths, by resonance.", "The lowest frequency is too near zero to tell whether the crystal would distort, since for such a vibration a real one under 20 cm⁻¹ can't be told from an imaginary one.", "A separate calculation of its harmonic spectrum, by frozen waves, found no imaginary mode at its own wavevectors.", "The remaining notes are on the crystal's structure and ground state.", "Spin–orbit coupling takes the ground state's density of states at the Fermi level from 0.00 to 0.03 per eV per atom."]}, "run_times": {"this_property": ["r²SCAN+rVV10 finite-difference Γ-point phonons with their ground state (12 atoms, 144 k-points): 2.5 min on 16 vCPUs (AMD EPYC).", "r²SCAN DFPT permittivity and Born charges with their ground state (12 atoms, 144 k-points, 288-point k-mesh for the density and further k-points of its own for the field's response): 96 s on 16 vCPUs (AMD EPYC).", "r²SCAN DFPT Raman tensors and χ⁽²⁾ with their ground state (12 atoms, 25 k-points, 200-point k-mesh for the density and further k-points of its own for the field's response): 22 min on 16 vCPUs (AMD EPYC).", "Together these used 7.1 vCPU-hours."]}}